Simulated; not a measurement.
{"formula": "Ba2CaMg3F12", "space_group": "R-3m", "property": "lattice thermal conductivity", "of": {"temperature_K": 300}, "method": {"name": "harmonic phonons by finite displacements in r²SCAN", "program": "Our DFT code for the forces and phonopy 4.13 for the interpolation, with our own scripts for the force constants and sums", "known_error": "In our tests of r²SCAN, 11 of 136 crystals with a measured structure had an imaginary mode, and in 7 crystals whose lowest mode was at 20i to 73i cm⁻¹, VASP's lay within 9 cm⁻¹ of it."}, "notes": ["Wavevectors q are in the reciprocal axes of the conventional cell.", "The remaining notes are on the crystal's structure and ground state.", "The gap of a halide in r²SCAN is typically 25 to 35% too narrow, by our tests."], "caution": "Some of these results are doubtful; see the notes after them.", "structure": {"cell": {"a": 7.183, "c": 16.701}, "sites": [["Ba", "6c", 0, 0, 0.3885], ["Ca", "3a", 0, 0, 0], ["Mg", "9d", 0.5, 0, 0.5], ["F", "18h", 0.1334, 0.8666, 0.1444], ["F", "18h", 0.1486, 0.8514, 0.7146]], "relaxed_in": "r²SCAN", "starting_structure": "a calculated one from the Alexandria database"}, "values": {"conductivity_W_per_m_K": null}, "ground_state": {"method": "r²SCAN", "program": "our DFT code", "energy_above_hull_meV_per_atom": 88, "magnetic_order": "none"}, "notes_on_the_results": {"notes": ["No conductivity was calculated, since the Boltzmann equation needs every phonon to be real.", "There are imaginary modes at 4 of the 4 wavevectors that were calculated. The lowest calculated mode is 94i cm⁻¹ at q = (0, 1/2, 1). It has 88% of its kinetic energy on F. F moves furthest. So the crystal would distort at 0 K, unless zero-point motion prevents it. Heat can make such a structure stable, which harmonic phonons can't show."]}, "run_times": {"this_property": ["Our DFT code, r²SCAN single point, 17 runs (18 atoms, 4×4×4 k-mesh): 15 to 41 s each on 4 vCPUs (Intel Xeon), summing to 9.4 min.", "Our DFT code, r²SCAN single point, 40 runs (36 atoms, 32 k-points): 9 to 26 s each on 16 vCPUs, summing to 11 min.", "Our DFT code, r²SCAN DFPT permittivity and Born charges with their ground state (18 atoms, 50 k-points, further k-points of its own for the field's response): 14 s on 16 vCPUs (Intel Xeon).", "phonopy, phonon spectrum and thermal properties from given force constants (18 atoms): 3 s on 4 vCPUs (AMD EPYC).", "phonopy, phonon density of states from given force constants (18 atoms): 2 s on 4 vCPUs (AMD EPYC).", "Together these used 3.6 vCPU-hours."]}}